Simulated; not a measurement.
{"material": "LaScO₃/SrHf₀.₇₅Ge₀.₂₅O₃ on SrHf₀.₇₅Ge₀.₂₅O₃(001)", "family": "junctions of perovskite oxides", "design": {"substrate": "SrHf0.75Ge0.25O3", "face": "001", "first": "LaScO3", "second": "SrHf0.75Ge0.25O3"}, "junction": "LaScO₃/SrHf₀.₇₅Ge₀.₂₅O₃ on SrHf₀.₇₅Ge₀.₂₅O₃(001)", "structure": "perovskite", "substrate": "SrHf₀.₇₅Ge₀.₂₅O₃", "face": "(001)", "method": {"program": "dft", "version": "0.2.0 for most permittivities and relaxations of superlattices", "settings": "PAW at 520 eV. Each layer is relaxed in r²SCAN as a strained bulk crystal. Its band edges are those of a dielectric-dependent hybrid, which is PBE0 with its share of exact exchange set once to the inverse of the layer's electronic permittivity in r²SCAN. r²SCAN adds the shifts from a finer k-mesh and from spin–orbit coupling. The potentials at the atoms of an r²SCAN superlattice line up the two layers, whose middles are held while the interfaces relax, and the barriers are the mean of its two interfaces'."}, "check_against_measurements": {"summary": "The barrier for holes was compared with five measured junctions (Schafranek et al., 2011; Treske et al., 2015; Baniecki et al., 2017; Kim et al., 2019; Hoffmann et al., 2026), which are too few for a verdict. Two of the five are photoemission values that their authors think 0.3 and 0.4 eV too small, and two more junctions were left out since laboratories disagree. Its mean error was 0.58 eV in a value, more than the measured values' mean size of 0.34 eV, and 0.43 eV in a change between two junctions, which beats predicting no change (0.73 eV) only through one of the five. Two barriers calculated as 1.1 eV were measured as 0.16 and 0.30 eV, and one calculated as −0.54 eV as 0.15 eV. HSE06, which hadn't been chosen beforehand, did better on the same five, with 0.37 eV in a value and 0.16 eV in a change. The barrier for electrons did worse than predicting no change, with a mean error of 1.2 eV on six junctions, whose values were derived from valence offsets and gaps, or from tunnelling fits that their authors call underestimates (Kim et al., 2017 and 2019; Cho et al., 2021). Alloys and the gaps are unchecked.", "properties": {"barrier for holes": {"bar": "missed, with too few cases, an error in a change of 0.43 eV, against a bar of 0.35 and 0.73 for predicting no change, and an error in a value of 0.58 eV, against a bar of 0.17", "least_change_taken_as_resolved": "0.75 eV"}}, "failed": {"barrier for electrons": "an error in a change of 0.83 eV, against a bar of 0.13 and 0.27 for predicting no change"}}, "warnings": "An alloy is one small ordered cell, the interfaces are undoped, and the atoms don't vibrate. Whether a layer could be grown, or would relax its strain, separate or take another structure, is untested. Each bulk layer keeps a centre of inversion, so a ferroelectric is calculated unpolarised. The superlattice's free planes can polarise. In five junctions with a titanate, barring their moves in the plane changed the r²SCAN line-up by up to 0.05 eV. Relaxed in the DFT code's r²SCAN, eleven alloys' lattice constants lay from 0.1% below to 0.8% above the interpolated ones, so an alloy's strains can be out by that much. Two B cations in equal amounts are in rock-salt order, whose gap may be far from a random alloy's. The layers share an AO plane at one interface and a BO₂ plane at the other, and the barriers are the mean of the two. Those planes leave no charge even where the cations' valences differ, so any electron gas is left out.", "definitions": "The barrier for electrons is the second layer's conduction edge less the first's, and that for holes is the first's valence edge less the second's. Of the four methods, the last is the result, and the only one that the check against measurements speaks of. The substrate only sets the lattice in the plane. Strain is positive under tension, against a lattice that in an alloy is interpolated linearly between calculated ones.", "barriers_from_the_first_layer_into_the_second_eV": {"r²SCAN": {"electrons": 0.121, "holes": 0.215}, "HSE06": {"electrons": -0.201, "holes": 0.259}, "dielectric-dependent hybrid": {"electrons": -0.073, "holes": 0.443}, "that hybrid with spin–orbit coupling": {"electrons": -0.118, "holes": 0.452}}, "calculated_alignment": "staggered (type II)", "layers": [{"material": "LaScO₃", "is_an_ordered_model_of_an_alloy": false, "strains_along_the_cell_vectors_in_the_plane_percent": [-0.94, -0.94], "principal_strains_in_the_plane_percent": [-0.94, -0.94], "strain_along_the_growth_percent": 0.68, "mean_bonds_A": {"Sc–O": 2.096}, "mean_B_O_B_angles_degrees": {"in the plane": 148.9, "across the plane": 148.8}, "electronic_permittivity_r2scan": 4.64, "share_of_exact_exchange": 0.215, "orbitals_of_the_edges_r2scan": {"valence": {"O 2p": 0.959, "La 5p": 0.011, "La 5d": 0.019, "La 4f": 0.006}, "conduction": {"O 2p": 0.024, "Sc 3d": 0.631, "La 5d": 0.104, "La 4f": 0.241}}, "gap_eV": {"r²SCAN": 4.463, "HSE06": 5.8, "dielectric-dependent hybrid": 6.186, "that hybrid with spin–orbit coupling": 6.185}, "structure_before_relaxing_A": {"symbols": ["O", "O", "O", "O", "O", "O", "O", "O", "O", "O", "O", "O", "Sc", "Sc", "Sc", "Sc", "La", "La", "La", "La"], "cell": [[5.679, 0.0, 0.0], [0.0, 5.679, 0.0], [0.0, 0.0, 8.153165]], "positions": [[1.277775, 1.561725, -0.203846], [4.117275, 1.277775, 0.203846], [1.561725, 4.401225, -0.203846], [4.401225, 4.117275, 0.203846], [0.283926, 0.0, 2.038291], [2.555574, 2.8395, 2.038291], [1.277775, 1.561725, 4.280429], [4.117275, 1.277775, 3.872736], [1.561725, 4.401225, 4.280429], [4.401225, 4.117275, 3.872736], [-0.283926, 0.0, 6.114874], [3.123426, 2.8395, 6.114874], [0.0, 0.0, 0.0], [2.8395, 2.8395, 0.0], [0.0, 0.0, 4.076582], [2.8395, 2.8395, 4.076582], [2.8395, 0.0, 2.038291], [0.0, 2.8395, 2.038291], [2.8395, 0.0, 6.114874], [0.0, 2.8395, 6.114874]]}, "structure_after_relaxing_A": {"symbols": ["O", "O", "O", "O", "O", "O", "O", "O", "O", "O", "O", "O", "Sc", "Sc", "Sc", "Sc", "La", "La", "La", "La"], "cell": [[5.679, 0.0, 0.0], [0.0, 5.679, 0.0], [0.0, 0.0, 8.162136]], "positions": [[1.166298, 1.678088, 7.737237], [4.005798, 1.161412, 0.4249], [1.673202, 4.517588, 7.737237], [4.512702, 4.000912, 0.4249], [0.546546, 0.161252, 2.040534], [2.292954, 3.000752, 2.040534], [1.166298, 1.678088, 4.505968], [4.005798, 1.161412, 3.656169], [1.673202, 4.517588, 4.505968], [4.512702, 4.000912, 3.656169], [5.132454, -0.161252, 6.121602], [3.386046, 2.678248, 6.121602], [0.0, 0.0, -0.0], [2.8395, 2.8395, -0.0], [-0.0, -0.0, 4.081068], [2.8395, 2.8395, 4.081068], [2.897225, -0.221567, 2.040534], [-0.057725, 2.617933, 2.040534], [2.781775, 0.221567, 6.121602], [0.057725, 3.061067, 6.121602]]}}, {"material": "SrHf₀.₇₅Ge₀.₂₅O₃", "is_an_ordered_model_of_an_alloy": true, "strains_along_the_cell_vectors_in_the_plane_percent": [0.0, 0.0], "principal_strains_in_the_plane_percent": [-0.0, -0.0], "strain_along_the_growth_percent": 0.66, "mean_bonds_A": {"Hf–O": 2.07, "Ge–O": 1.933}, "mean_B_O_B_angles_degrees": {"in the plane": 163.2, "across the plane": 167.7}, "electronic_permittivity_r2scan": 4.08, "share_of_exact_exchange": 0.245, "orbitals_of_the_edges_r2scan": {"valence": {"O 2p": 0.997}, "conduction": {"O 2s": 0.134, "O 2p": 0.11, "Hf 6s": 0.065, "Hf 5d": 0.452, "Ge 4s": 0.199, "Sr 5s": 0.033}}, "gap_eV": {"r²SCAN": 4.8, "HSE06": 5.858, "dielectric-dependent hybrid": 6.556, "that hybrid with spin–orbit coupling": 6.52}, "structure_before_relaxing_A": {"symbols": ["O", "O", "O", "O", "O", "O", "O", "O", "O", "O", "O", "O", "Hf", "Hf", "Hf", "Ge", "Sr", "Sr", "Sr", "Sr"], "cell": [[5.679, 0.0, 0.0], [0.0, 5.679, 0.0], [0.0, 0.0, 8.032]], "positions": [[1.277775, 1.561725, -0.200783], [4.117275, 1.277775, 0.200783], [1.561725, 4.401225, -0.200783], [4.401225, 4.117275, 0.200783], [0.283974, 0.0, 2.008], [2.555526, 2.8395, 2.008], [1.277775, 1.561725, 4.216783], [4.117275, 1.277775, 3.815217], [1.561725, 4.401225, 4.216783], [4.401225, 4.117275, 3.815217], [-0.283974, 0.0, 6.024], [3.123474, 2.8395, 6.024], [0.0, 0.0, 0.0], [2.8395, 2.8395, 0.0], [0.0, 0.0, 4.016], [2.8395, 2.8395, 4.016], [2.8395, 0.0, 2.008], [0.0, 2.8395, 2.008], [2.8395, 0.0, 6.024], [0.0, 2.8395, 6.024]]}, "structure_after_relaxing_A": {"symbols": ["O", "O", "O", "O", "O", "O", "O", "O", "O", "O", "O", "O", "Hf", "Hf", "Hf", "Ge", "Sr", "Sr", "Sr", "Sr"], "cell": [[5.679, 0.0, 0.0], [0.0, 5.679, 0.0], [0.002153, -0.018527, 8.084805]], "positions": [[1.11495, 1.713504, 7.887158], [3.937897, 1.103269, 0.027482], [1.743256, 4.557204, 8.057323], [4.566203, 3.946968, 0.197647], [0.174941, 0.152826, 2.032311], [2.675563, 2.719876, 2.118086], [1.514579, 1.431226, 4.238577], [4.241864, 1.507889, 4.015806], [1.439289, 4.152584, 4.068999], [4.166574, 4.229247, 3.846229], [5.506211, -0.171353, 6.052494], [3.00559, 2.940597, 5.966719], [-0.0, 0.0, -0.0], [2.8395, 2.8395, -0.0], [0.001076, -0.009264, 4.042403], [2.840576, 2.830236, 4.042403], [2.833309, -0.012695, 2.088162], [0.026873, 2.797984, 2.112524], [2.847843, -0.005833, 5.996643], [-0.02472, 2.862489, 5.972281]]}}], "superlattice": {"thicknesses_A": {"LaScO₃": 22.4, "SrHf₀.₇₅Ge₀.₂₅O₃": 26.3}, "atoms_held": [1, 3, 6, 8, 11, 14, 17, 20, 23, 26, 29, 31, 34, 36, 39, 42, 45, 48, 51, 53, 56, 59, 63, 66, 70, 73, 76, 79, 82, 85, 89, 92, 95, 98, 102, 105, 108, 111, 115, 118], "structure_before_relaxing_A": {"symbols": ["O", "O", "O", "O", "O", "O", "O", "O", "O", "O", "O", "O", "O", "O", "O", "O", "O", "O", "O", "O", "O", "O", "O", "O", "O", "O", "O", "O", "O", "O", "O", "O", "O", "Sc", "Sc", "Sc", "Sc", "Sc", "Sc", "Sc", "Sc", "Sc", "Sc", "Sc", "La", "La", "La", "La", "La", "La", "La", "La", "La", "La", "La", "O", "O", "O", "O", "O", "O", "O", "O", "O", "O", "O", "O", "O", "O", "O", "O", "O", "O", "O", "O", "O", "O", "O", "O", "O", "O", "O", "O", "O", "O", "O", "O", "O", "O", "O", "O", "O", "O", "O", "Hf", "Hf", "Hf", "Hf", "Hf", "Hf", "Hf", "Hf", "Hf", "Hf", "Ge", "Ge", "Ge", "Sr", "Sr", "Sr", "Sr", "Sr", "Sr", "Sr", "Sr", "Sr", "Sr", "Sr", "Sr", "Sr"], "cell": [[5.679, 0.0, 0.0], [0.0, 5.679, 0.0], [0.006997, -0.060213, 48.72149]], "positions": [[1.173295, 1.617875, 48.296591], [1.166298, 1.678088, 7.737237], [1.166298, 1.678088, 15.899373], [4.005798, 1.161412, 8.587036], [4.005798, 1.161412, 16.749172], [1.680199, 4.457375, 48.296591], [1.673202, 4.517588, 7.737237], [1.673202, 4.517588, 15.899373], [4.512702, 4.000912, 8.587036], [4.512702, 4.000912, 16.749172], [0.546546, 0.161252, 2.040534], [0.546546, 0.161252, 10.20267], [0.546546, 0.161252, 18.364806], [2.292954, 3.000752, 2.040534], [2.292954, 3.000752, 10.20267], [2.292954, 3.000752, 18.364806], [1.166298, 1.678088, 4.505968], [1.166298, 1.678088, 12.668104], [1.166298, 1.678088, 20.83024], [4.005798, 1.161412, 3.656169], [4.005798, 1.161412, 11.818305], [4.005798, 1.161412, 19.980441], [1.673202, 4.517588, 4.505968], [1.673202, 4.517588, 12.668104], [1.673202, 4.517588, 20.83024], [4.512702, 4.000912, 3.656169], [4.512702, 4.000912, 11.818305], [4.512702, 4.000912, 19.980441], [5.132454, 5.517748, 6.121602], [5.132454, 5.517748, 14.283738], [3.386046, 2.678248, 6.121602], [3.386046, 2.678248, 14.283738], [3.386046, 2.678248, 22.445874], [0.0, 0.0, -0.0], [5.679, 0.0, 8.162136], [5.679, 0.0, 16.324272], [2.8395, 2.8395, 8.162136], [2.8395, 2.8395, 16.324272], [5.679, 0.0, 4.081068], [5.679, 0.0, 12.243204], [5.679, 0.0, 20.40534], [2.8395, 2.8395, 4.081068], [2.8395, 2.8395, 12.243204], [2.8395, 2.8395, 20.40534], [2.897225, 5.457433, 2.040534], [2.897225, 5.457433, 10.20267], [2.897225, 5.457433, 18.364806], [5.621275, 2.617933, 2.040534], [5.621275, 2.617933, 10.20267], [5.621275, 2.617933, 18.364806], [2.781775, 0.221567, 6.121602], [2.781775, 0.221567, 14.283738], [0.057725, 3.061067, 6.121602], [0.057725, 3.061067, 14.283738], [0.057725, 3.061067, 22.445874], [1.113335, 1.727399, 24.269428], [1.115488, 1.708872, 32.354233], [1.117641, 1.690345, 40.439038], [3.938435, 1.098637, 24.494557], [3.940588, 1.08011, 32.579362], [3.942741, 1.061583, 40.664167], [3.937897, 1.103269, 0.027482], [1.741641, 4.571099, 24.439593], [1.743794, 4.552572, 32.524398], [1.745947, 4.534045, 40.609203], [4.566741, 3.942336, 24.664722], [4.568894, 3.923809, 32.749527], [4.571047, 3.905282, 40.834332], [4.566203, 3.946968, 0.197647], [0.175479, 0.148194, 26.499386], [0.177632, 0.129667, 34.584191], [0.179785, 0.11114, 42.668996], [2.676101, 2.715244, 26.585161], [2.678254, 2.696717, 34.669966], [2.680407, 2.67819, 42.754771], [1.515117, 1.426594, 28.705652], [1.51727, 1.408067, 36.790457], [1.519423, 1.38954, 44.875262], [4.242402, 1.503257, 28.482881], [4.244555, 1.48473, 36.567686], [4.246708, 1.466203, 44.652491], [1.439827, 4.147952, 28.536074], [1.44198, 4.129425, 36.620879], [1.444133, 4.110898, 44.705684], [4.167112, 4.224615, 28.313304], [4.169265, 4.206088, 36.398109], [4.171418, 4.187561, 44.482914], [5.504596, 5.521542, 22.434764], [5.506749, 5.503015, 30.519569], [5.508902, 5.484488, 38.604374], [5.511055, 5.465961, 46.689179], [3.006128, 2.935965, 30.433794], [3.008281, 2.917438, 38.518599], [3.010434, 2.898911, 46.603404], [5.679538, -0.004632, 24.467075], [5.681691, -0.023159, 32.55188], [5.683844, -0.041686, 40.636685], [2.840038, 2.834868, 24.467075], [2.842191, 2.816341, 32.55188], [2.844344, 2.797814, 40.636685], [2.8395, 2.8395, -0.0], [5.680614, -0.013896, 28.509478], [5.682767, -0.032423, 36.594283], [5.68492, -0.05095, 44.679088], [2.841114, 2.825604, 28.509478], [2.843267, 2.807077, 36.594283], [2.84542, 2.78855, 44.679088], [2.833847, -0.017327, 26.555237], [2.836, -0.035854, 34.640042], [2.838153, 5.624619, 42.724847], [0.027411, 2.793352, 26.579599], [0.029564, 2.774825, 34.664404], [0.031717, 2.756298, 42.749209], [2.846228, 0.008062, 22.378913], [2.848381, -0.010465, 30.463718], [2.850534, -0.028992, 38.548523], [2.852687, -0.047519, 46.633328], [5.654818, 2.857857, 30.439356], [5.656971, 2.83933, 38.524161], [5.659124, 2.820803, 46.608966]]}, "structure_after_relaxing_A": {"symbols": ["O", "O", "O", "O", "O", "O", "O", "O", "O", "O", "O", "O", "O", "O", "O", "O", "O", "O", "O", "O", "O", "O", "O", "O", "O", "O", "O", "O", "O", "O", "O", "O", "O", "Sc", "Sc", "Sc", "Sc", "Sc", "Sc", "Sc", "Sc", "Sc", "Sc", "Sc", "La", "La", "La", "La", "La", "La", "La", "La", "La", "La", "La", "O", "O", "O", "O", "O", "O", "O", "O", "O", "O", "O", "O", "O", "O", "O", "O", "O", "O", "O", "O", "O", "O", "O", "O", "O", "O", "O", "O", "O", "O", "O", "O", "O", "O", "O", "O", "O", "O", "O", "Hf", "Hf", "Hf", "Hf", "Hf", "Hf", "Hf", "Hf", "Hf", "Hf", "Ge", "Ge", "Ge", "Sr", "Sr", "Sr", "Sr", "Sr", "Sr", "Sr", "Sr", "Sr", "Sr", "Sr", "Sr", "Sr"], "cell": [[5.679, 0.0, 0.0], [0.0, 5.679, 0.0], [0.006997, -0.060213, 48.72149]], "positions": [[1.111446, 1.701902, 48.475441], [1.166298, 1.678088, 7.737237], [1.163787, 1.678723, 15.892817], [4.005798, 1.161412, 8.587036], [4.000621, 1.155153, 16.743918], [1.779293, 4.541411, 48.511977], [1.673202, 4.517588, 7.737237], [1.672916, 4.517433, 15.896319], [4.512702, 4.000912, 8.587036], [4.513625, 3.999237, 16.750178], [0.515266, 0.16106, 2.060996], [0.546546, 0.161252, 10.20267], [0.541653, 0.162112, 18.348823], [2.342159, 2.9676, 2.015799], [2.292954, 3.000752, 10.20267], [2.303391, 2.986675, 18.350321], [1.168361, 1.684069, 4.499275], [1.166298, 1.678088, 12.668104], [1.126909, 1.694044, 20.771604], [4.007833, 1.171287, 3.655358], [4.005798, 1.161412, 11.818305], [4.006098, 1.166777, 19.981343], [1.677097, 4.520605, 4.487044], [1.673202, 4.517588, 12.668104], [1.609296, 4.454761, 20.754103], [4.508719, 4.006474, 3.652163], [4.512702, 4.000912, 11.818305], [4.496526, 3.994931, 20.018078], [5.131065, 5.516983, 6.123049], [5.132454, 5.517748, 14.283738], [3.386268, 2.680358, 6.118997], [3.386046, 2.678248, 14.283738], [3.315246, 2.759865, 22.485908], [0.039944, -0.013729, -0.000519], [5.679, -0.0, 8.162136], [5.675599, 0.001035, 16.318166], [2.8395, 2.8395, 8.162136], [2.840093, 2.837752, 16.321101], [5.670486, 0.002954, 4.082505], [5.679, -0.0, 12.243204], [5.690509, -0.005096, 20.373864], [2.850945, 2.844224, 4.086511], [2.8395, 2.8395, 12.243204], [2.809295, 2.82617, 20.386215], [2.879051, 5.475017, 2.030245], [2.897225, 5.457433, 10.20267], [2.891618, 5.456492, 18.366426], [5.626876, 2.614785, 2.030017], [5.621275, 2.617933, 10.20267], [5.620079, 2.62171, 18.368871], [2.779689, 0.220708, 6.119773], [2.781775, 0.221567, 14.283738], [0.060531, 3.060205, 6.120711], [0.057725, 3.061067, 14.283738], [0.033218, 3.055773, 22.336392], [1.127863, 1.721409, 24.155233], [1.115488, 1.708872, 32.354233], [1.117037, 1.688574, 40.439455], [3.950653, 1.119503, 24.745523], [3.940588, 1.08011, 32.579362], [3.952593, 1.07192, 40.697748], [4.00253, 1.203468, 0.368771], [1.656834, 4.499157, 24.238529], [1.743794, 4.552572, 32.524398], [1.750091, 4.537967, 40.570655], [4.548044, 3.974945, 24.768379], [4.568894, 3.923809, 32.749527], [4.566277, 3.906515, 40.830057], [4.494123, 4.005821, 0.396256], [0.305569, 0.10804, 26.497934], [0.177632, 0.129667, 34.584191], [0.225213, 0.051479, 42.676489], [2.583658, 2.806409, 26.618695], [2.678254, 2.696717, 34.669966], [2.629225, 2.738637, 42.749497], [1.484915, 1.454732, 28.730857], [1.51727, 1.408067, 36.790457], [1.488943, 1.426542, 44.874166], [4.205446, 1.470584, 28.417462], [4.244555, 1.48473, 36.567686], [4.215478, 1.433937, 44.54217], [1.460349, 4.178357, 28.62955], [1.44198, 4.129425, 36.620879], [1.489715, 4.147557, 44.804457], [4.195326, 4.198403, 28.317875], [4.169265, 4.206088, 36.398109], [4.202281, 4.15199, 44.469792], [5.266321, 5.52821, 22.450771], [5.479158, 5.53374, 30.519275], [5.508902, 5.484488, 38.604374], [5.377896, 5.526522, 46.698514], [3.038837, 2.903622, 30.437165], [3.008281, 2.917438, 38.518599], [3.112137, 2.790855, 46.588237], [5.645508, 0.029089, 24.451748], [5.681691, -0.023159, 32.55188], [5.68713, -0.047, 40.645706], [2.869967, 2.848727, 24.510905], [2.842191, 2.816341, 32.55188], [2.837394, 2.801106, 40.632947], [2.796863, 2.840402, -0.067271], [5.684407, -0.016678, 28.50833], [5.682767, -0.032423, 36.594283], [5.678047, -0.046082, 44.705719], [2.823731, 2.82825, 28.526372], [2.843267, 2.807077, 36.594283], [2.857293, 2.786458, 44.657243], [2.826974, -0.061274, 26.610427], [2.836, -0.035854, 34.640042], [2.837372, 5.600888, 42.723406], [0.005137, 2.776538, 26.612811], [0.029564, 2.774825, 34.664404], [0.023738, 2.747529, 42.741772], [2.790346, 0.179257, 22.371724], [2.846529, 0.006274, 30.474799], [2.850534, -0.028992, 38.548523], [2.855473, -0.008995, 46.598728], [5.648629, 2.862421, 30.45209], [5.656971, 2.83933, 38.524161], [5.684063, 2.848212, 46.592015]]}}, "run_times": ["r²SCAN relaxation of a strained layer in the DFT code, 4 runs (20 atoms): 60 to 81 s each on 16 vCPUs (AMD EPYC, Intel Xeon).", "r²SCAN bands and permittivity of a strained layer in the DFT code, 2 runs (20 atoms): 111 to 175 s each on 16 vCPUs (Intel Xeon).", "r²SCAN, HSE06, dielectric-dependent hybrid and spin–orbit levels of a strained layer in the DFT code, 2 runs (20 atoms): 310 to 354 s each on 16 vCPUs (Intel Xeon).", "r²SCAN relaxation of the superlattice (120 atoms): 358 s on 16 vCPUs (Intel Xeon)."]}